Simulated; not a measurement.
{"formula": "CdSeO3", "space_group": "Pnma", "property": "lattice thermal conductivity", "of": {"temperature_K": 300}, "method": {"name": "the phonons' Boltzmann equation with three-phonon, four-phonon and isotope scattering, and wave-like tunnelling between branches, on forces from r²SCAN", "program": "The DFT code, phono3py 4.13 and FourPhonon 1.3, with our own scripts for the force constants", "known_error": "In our test of r²SCAN near 300 K on 44 crystals that are bonded in three dimensions, it lay typically 13% above single crystals' measured values and 50% above polycrystals', and one in ten was off by a factor of 2."}, "notes": ["The conductivity is a mean over directions, for the perfect lattice as it is at 0 K, whether or not that survives to this temperature.", "The force constants were fitted to the forces in 70 randomly displaced supercells, with Born charges found by perturbation theory with r²SCAN.", "The strongest bonds set the cubic forces' share, which says little of a loosely held atom.", "The carriers' medians are weighted by the heat that each mode carries, and that of the free path needn't be the product of the other two. These medians follow whichever modes still carry the heat, so more scattering can raise them.", "Branches are counted from the lowest at each wavevector.", "The phonons' mesh has 315 wavevectors, and a listed mode's share of the heat is that of all its equivalent wavevectors together. The modes nearest Γ also stand for the longer waves that the mesh misses, so their shares, and those of the lowest frequencies, depend on the mesh.", "Tunnelling between branches is in the conductivity, and is left out of the shares of the heat and of the medians.", "An element's sites are numbered in the order in which the structure lists them.", "Wavevectors q are in the reciprocal axes of the conventional cell.", "The remaining notes are on the crystal's structure and ground state.", "The gap in r²SCAN is typically 20 to 30% too narrow, by our tests."], "values": {"conductivity_W_per_m_K": 3.8, "conductivity_by_axis_W_per_m_K": {"a": 3.3, "b": 3.9, "c": 4.3}, "isotopically_pure_conductivity_W_per_m_K": 3.9, "conductivity_in_100_nm_grains_W_per_m_K": 2.9, "conductivity_by_axis_within_one_100_nm_grain_W_per_m_K": {"a": 2.3, "b": 3.1, "c": 3.4}, "frequency_below_which_heat_is_carried_in_100_nm_grains_cm-1": {"50%": 67, "90%": 168}, "percent_of_heat_by_the_lowest_three_branches_in_100_nm_grains": 50, "lattice_thermal_diffusivity_mm2_per_s": 1.6, "isochoric_heat_capacity_MJ_per_m3_K": 2.41, "heat_carriers": {"median_free_path_nm": 16, "median_speed_km_per_s": 2.1, "median_lifetime_ps": 7.5, "percent_of_heat_capacity_that_carries_half_the_heat": 1.7}, "frequency_below_which_heat_is_carried_cm-1": {"50%": 55, "90%": 143}, "percent_of_heat_by_frequency_cm-1": {"0 to 25": 12, "25 to 50": 34, "50 to 75": 21, "75 to 100": 12, "100 to 125": 9, "125 to 150": 3, "150 to 175": 2, "175 to 200": 1, "200 to 225": 1, "over 225": 5}, "percent_of_heat_by_branch": {"1": 24, "2": 17, "3": 19, "4": 6, "5": 3, "6": 3, "7 to 60": 27}, "modes_that_carry_the_most_heat": [{"branch": 3, "at": "q = (1/7, 0, 0)", "equivalent_wavevectors": 2, "frequency_cm-1": 34, "speed_km_per_s": 4.4, "lifetime_ps": 38, "percent_of_heat": 3.6}, {"branch": 3, "at": "q = (0, 0, 1/9)", "equivalent_wavevectors": 2, "frequency_cm-1": 35, "speed_km_per_s": 4.9, "lifetime_ps": 26, "percent_of_heat": 2.8}, {"branch": 3, "at": "q = (1/7, 0, 1/9)", "equivalent_wavevectors": 4, "frequency_cm-1": 48, "speed_km_per_s": 4.5, "lifetime_ps": 15, "percent_of_heat": 2.5}, {"branch": 3, "at": "q = (0, 1/5, 0)", "equivalent_wavevectors": 2, "frequency_cm-1": 35, "speed_km_per_s": 4.0, "lifetime_ps": 27, "percent_of_heat": 2.5}, {"branch": 3, "at": "q = (1/7, 1/5, 0)", "equivalent_wavevectors": 4, "frequency_cm-1": 46, "speed_km_per_s": 3.6, "lifetime_ps": 18, "percent_of_heat": 2.0}, {"branch": 1, "at": "q = (1/7, 1/5, 1/9)", "equivalent_wavevectors": 8, "frequency_cm-1": 26, "speed_km_per_s": 2.0, "lifetime_ps": 32, "percent_of_heat": 2.0}, {"branch": 1, "at": "q = (0, 1/5, 0)", "equivalent_wavevectors": 2, "frequency_cm-1": 17, "speed_km_per_s": 2.0, "lifetime_ps": 83, "percent_of_heat": 1.9}, {"branch": 1, "at": "q = (1/7, 0, 0)", "equivalent_wavevectors": 2, "frequency_cm-1": 15, "speed_km_per_s": 1.9, "lifetime_ps": 94, "percent_of_heat": 1.7}], "heat_capacity_weighted_anharmonic_linewidth_percent_of_frequency": 3.3, "cubic_forces_at_classical_thermal_displacements_percent_of_harmonic": 16, "four_phonon_percent_of_heat_carrying_phonons_scattering": 7, "tunnelling_percent_of_conductivity": 8}, "structure": {"cell": {"a": 6.325, "b": 8.119, "c": 5.306}, "sites": [["Cd", "4a", 0, 0, 0], ["Se", "4c", 0.0293, 0.25, 0.4831], ["O", "4c", 0.0893, 0.25, 0.7971], ["O", "8d", 0.175, 0.0872, 0.3693]], "relaxed_in": "r²SCAN", "starting_structure": "a measured one from the Crystallography Open Database"}, "ground_state": {"method": "r²SCAN", "program": "dft", "energy_above_hull_meV_per_atom": 0, "magnetic_order": "none"}, "notes_on_the_results": {"notes": ["The conductivity would be 7% higher without four-phonon scattering, and 1% higher in the relaxation-time approximation.", "Our own correction for the longest sound waves, which phono3py's mesh samples poorly, gives 12% of the conductivity.", "The grains' walls are taken to scatter every phonon. The conductivity in grains includes 0.31 W/(m K) of tunnelling, which was calculated again with the walls' scattering added to the modes' widths. The values by axis within one grain include tunnelling.", "Tunnelling isn't calculated again for the mean values without four-phonon scattering and with one isotope of each element, but is held at 0.31 W/(m K).", "By the fitted force constants, the lowest optical mode at Γ is 61 cm⁻¹, moving the atoms mostly along a, with 84% of its kinetic energy on Cd and 13% on O (12% on O2); and the lowest mode of the waves that double the cell, at q = (0, 1/2, 0), is 39 cm⁻¹, moving the atoms mostly along a, with 56% of its kinetic energy on Cd, 27% on Se and 17% on O (12% on O2). Under 40 cm⁻¹ the fit can be off by tens of cm⁻¹, and can hide a weak instability. A mode can be low because its atoms are heavy, so these shares needn't show which atom is held most loosely.", "A separate calculation of its harmonic spectrum, by frozen waves, found no imaginary mode at its own wavevectors."]}, "run_times": {"this_property": ["Drawing of randomly displaced supercells: 2 s on 4 vCPUs (AMD EPYC).", "r²SCAN single point, 72 runs: from 7 s to 29 s (both of those: 80 atoms, 4 k-points) on 16 vCPUs, summing to 18 min.", "r²SCAN single point, 2 runs (60 atoms, 4 k-points): 22 to 23 s each on 4 vCPUs (AMD EPYC).", "r²SCAN DFPT permittivity and Born charges with their ground state (20 atoms, 36 k-points, further k-points of its own for the field's response): 12 s on 16 vCPUs (AMD EPYC).", "phono3py and FourPhonon, phonon Boltzmann transport with three-phonon scattering and randomly sampled four-phonon processes, after a fit of force constants to given forces (20 atoms, 315 three-phonon q-points): 4.7 min on 16 vCPUs (AMD EPYC).", "Together these used 6.2 vCPU-hours."]}}